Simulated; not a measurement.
{"formula": "Fe2Rh6Ir", "space_group": "C2/m", "property": "Mössbauer parameters", "of": {"nucleus": "193Ir"}, "method": {"name": "r²SCAN", "program": "dft", "known_error": "These runs use the DFT code's usual PAW data, as the ground state did."}, "notes": ["The hyperfine field rests on the calculated magnetic order, leaves out its orbital and dipolar parts, which can be as large, and isn't given as a value. It has hardly been tested at this nucleus, and may be several times off.", "Spin–orbit coupling is left out, which can move the gradients at and beside Ir. In our tests it moved some heavy elements' by next to nothing, and Bi's in Bi₂Se₃ by over half.", "The gradients are those of the magnetic state, whose order, uneven filling of the orbitals or slight distortion can give a site a gradient or an asymmetry that the structure's symmetry forbids.", "The remaining notes are on the crystal's structure and ground state.", "r²SCAN puts the magnetic metals Cr, Fe and Co too low in energy beside many of their compounds, so one that has been made can seem unstable, most of all where that element is among its competing phases.", "r²SCAN can give a metal moments that are too large, or that the real one lacks, and can choose the wrong order."], "values": {"sites": {"Ir": {"isomer_shift_mm_per_s": 0.7, "quadrupole_splitting_mm_per_s": 0.82, "Vzz_1e21_V_per_m2": 4.95, "asymmetry": 0.71, "Vzz_axis": "at 48° to its shortest bond (to Rh)", "contact_hyperfine_field_T": null}}}, "structure": {"cell": {"a": 13.905, "b": 2.697, "c": 7.204, "beta": 115.38}, "sites": [["Fe", "4i", 0.1471, 0, 0.6632], ["Rh", "4i", 0.19, 0, 0.3332], ["Rh", "4i", 0.3339, 0, 0.0052], ["Rh", "4i", 0.48, 0, 0.6629], ["Ir", "2a", 0, 0, 0]], "relaxed_in": "r²SCAN", "starting_structure": "a calculated one from the Alexandria database"}, "ground_state": {"method": "r²SCAN", "program": "dft", "energy_above_hull_meV_per_atom": 73, "magnetic_order": "antiferromagnetic"}, "notes_on_the_results": {"notes": ["The parameters are for atoms at rest. Velocities are for the γ ray of 73 keV. The splitting has the sign of eQVzz, for the ground level's tabulated quadrupole moment Q of +751 mb (Stone, IAEA, INDC(NDS)-0833, 2021).", "At Ir the calculation gives a contact hyperfine field of zero.", "By Löwdin's projections in the DFT code, Ir's d orbitals hold 7.85 electrons, and dxy + dx²−y² − (dxz + dyz)/2 − dz² is +0.01, with z along the axis of Vzz. These counts move charge from anions to cations, so they compare only between sites with like neighbours, and to about 0.03 electron. A positive imbalance makes Vzz more positive, but uneven p orbitals, which aren't counted, often outweigh it.", "The isomer shift is against Ir metal, from the density at the nucleus by a straight line that is fitted to the measured shifts of 7 sites. So few sites make the known error itself unsure, and five of them are complex ions, which we calculated in salts of our own choice."]}, "run_times": {"this_property": ["r²SCAN single point with electric field gradients (18 atoms, 900 k-points, spin-polarised): 6.4 min on 16 vCPUs (Intel Xeon).", "r²SCAN single point with electric field gradients on a coarser k-mesh as a check (18 atoms, 400 k-points, spin-polarised): 94 s on 16 vCPUs (Intel Xeon).", "r²SCAN single point (18 atoms, 432 k-points, spin-polarised): 2.0 min on 16 vCPUs (AMD EPYC).", "Together these used 2.7 vCPU-hours."]}}